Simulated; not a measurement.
{"material": "amorphous Si₀.₆Ta₀.₄O₁.₆N₀.₄ on monolayer WS₂", "family": "amorphous insulators on monolayer channels", "design": {"channel": "WS2", "host": "Si", "guest": "Ta", "share": 0.4, "nitrogen": 0.2}, "what": "one periodic stack of amorphous Si₀.₆Ta₀.₄O₁.₆N₀.₄ and monolayer WS₂, with two interfaces", "formula": "Ta16W12H8N16O68S24Si24", "method": "A stack is periodic, with one perfect trigonal prismatic sheet of 12 formula units between the two faces of a film of the insulator. The film was melted and quenched alone by the learned potential PET-MAD, with every mass set to 25 u, and four hydrogens on each face, which extra anions balance (two H₂O in an oxide). Restraints kept it within 21 Å, the anions apart, and each hydrogen on an anion near its face. That potential, with D3's dispersion, laid the sheet on the film and set the stack's height. Then r²SCAN+rVV10 relaxed its atoms for up to about eight steps at Γ, and r²SCAN at one other k-point lined up the sheet and the film's middle by the potentials at their atoms. The insulator's edges are medians over 6 cells of the glass alone, which PET-MAD quenched and r²SCAN relaxed. They are from PBE0 with 1/ε∞ of exact exchange, in one snapshot of PET-MAD's zero-point and 300 K vibrations. The sheet is cut from the 2H crystal, as r²SCAN+rVV10 relaxes that. Its edges are the free sheet's in HSE06, each moved as spin–orbit coupling moves r²SCAN's. The code is our DFT code, but for the crystal, the spin–orbit shifts and the glass's ε∞, which are VASP's.", "check_against_measurements": {"summary": "This method failed its check, against 20 barriers for holes by photoemission on MoS₂ and WS₂ of one or more layers. A change of insulator was 1.31 eV off (root mean square), where 0.5 was allowed and predicting no change gives 1.28. The values were 1.0 eV off, and the worst, one each of TiO₂ and ZnO, 2.5 eV. Three changes of channel on silica were 0.95 eV off, against 0.57. Six conduction edges by internal photoemission were from 0.4 eV too low to 1.4 eV too high. These figures are from before hydrogen was tethered to the anions in the melt. The channel's gap, which the barrier for electrons subtracts, is unchecked, as are the density, the permittivity and the bonds.", "properties": {}}, "caveats": ["The barriers rest on the dipoles of the film's faces, which the potential and the assumed amount of hydrogen set, and the standard errors leave that out. The potential feels no long-range field, and nothing keeps a film unpolarised. So a stack's barriers are for the film's middle, between faces whose own can differ by 2 eV. An insulator that is grown on a sheet may meet it quite differently, and its screening of the sheet's gap isn't included.", "A stack has a gap if r²SCAN gives it over 0.3 eV at its one k-point. The others are averaged in, and the mean is unsound if they are the majority.", "By our own rule, a cell is partly crystallised if its cations' strongest Bragg peak is over half a perfect crystal's. Glassy ones have 0.15 to 0.4 of it, and some lie between.", "The hybrid's gaps of these glasses can miss those of real films by about 2 eV either way. Silica's is 9.9 eV against a measured 8.9 (Afanas'ev and Stesmans, 2000).", "The quick quench leaves defects in some films, such as molecules of water, or silicon with under four anions."], "against_photoemission": "This very pair wasn't compared. In the check's SiO₂ on monolayer WS₂, the barrier for holes is 0.97 eV above one group's measured value. In the check's SiO₂ on multilayer WS₂, the insulator's conduction edge over the channel's valence edge is 0.59 eV above one group's measured value, and the barrier for holes is 0.85 eV above one group's measured value. Nitrogen moves the valence edge, and this design may miss by another amount.", "this_stack": {"electron_barrier_ev": 1.549, "hole_barrier_ev": 1.825, "r2scan_gap_at_one_k_point_ev": 2.391}, "mean_of_all_stacks": {"electron_barrier_ev": 1.044, "hole_barrier_ev": 2.334, "percent_with_a_gap": 81.25}, "partly_crystallised": false, "strongest_bragg_peak_of_the_cations": 0.249, "closest_pair_across_without_hydrogen": {"atoms": "S–O", "angstrom": 3.11}, "hydrogens_on_no_anion": 0, "oxygens_with_two_or_more_hydrogens": 1, "silicons_with_under_four_anions": 1, "quench_ps": 13.8, "structure_from_learned_potential": {"lattice_angstrom": [[10.97, 0.0, 0.0], [-5.485, 9.5, 0.0], [0.0, 0.0, 26.988]], "sites_fractional": [["W", 0.1749, 0.6915, 0.0521], ["S", 0.8407, 0.358, 0.995], ["S", 0.8412, 0.3588, 0.111], ["W", 0.3411, 0.0249, 0.0528], ["S", 0.0068, 0.6912, 0.9947], ["S", 0.0087, 0.6918, 0.1094], ["W", 0.1745, 0.1915, 0.0528], ["S", 0.8411, 0.8577, 0.9951], ["S", 0.8401, 0.858, 0.1103], ["W", 0.3411, 0.5245, 0.0527], ["S", 0.0074, 0.1907, 0.9949], ["S", 0.0073, 0.1912, 0.1107], ["W", 0.507, 0.8578, 0.0524], ["S", 0.1743, 0.5238, 0.9947], ["S", 0.1744, 0.5255, 0.1104], ["W", 0.5075, 0.3581, 0.0531], ["S", 0.1741, 0.0245, 0.995], ["S", 0.1737, 0.0242, 0.1108], ["W", 0.6739, 0.6911, 0.0526], ["S", 0.3413, 0.3581, 0.9949], ["S", 0.341, 0.3589, 0.1108], ["W", 0.8413, 0.0248, 0.0529], ["S", 0.5076, 0.6911, 0.9946], ["S", 0.5072, 0.6923, 0.11], ["W", 0.6741, 0.1926, 0.0533], ["S", 0.3415, 0.8588, 0.9945], ["S", 0.3412, 0.8577, 0.1102], ["W", 0.8408, 0.5241, 0.0528], ["S", 0.5078, 0.1919, 0.9952], ["S", 0.5072, 0.1916, 0.1111], ["W", 0.0077, 0.8583, 0.0527], ["S", 0.6746, 0.5244, 0.9951], ["S", 0.6751, 0.5259, 0.1108], ["W", 0.0071, 0.3576, 0.0528], ["S", 0.6744, 0.0265, 0.996], ["S", 0.6737, 0.0241, 0.1106], ["O", 0.2707, 0.0338, 0.8314], ["O", 0.9557, 0.2806, 0.6627], ["O", 0.5871, 0.9544, 0.8235], ["O", 0.0014, 0.4767, 0.3385], ["N", 0.198, 0.8225, 0.2277], ["O", 0.2096, 0.3962, 0.3456], ["O", 0.4723, 0.7365, 0.5423], ["Si", 0.6122, 0.7032, 0.7658], ["Si", 0.9966, 0.1313, 0.791], ["O", 0.4947, 0.7512, 0.7571], ["O", 0.2761, 0.3005, 0.4416], ["O", 0.8007, 0.2201, 0.3774], ["O", 0.4641, 0.3318, 0.5901], ["O", 0.4671, 0.265, 0.499], ["Ta", 0.0699, 0.8771, 0.4168], ["O", 0.7847, 0.5225, 0.5217], ["Si", 0.2791, 0.1818, 0.8162], ["Si", 0.7789, 0.6462, 0.4916], ["O", 0.0777, 0.7162, 0.3893], ["O", 0.8601, 0.0726, 0.8269], ["N", 0.5106, 0.2668, 0.3894], ["Ta", 0.9235, 0.5788, 0.8093], ["O", 0.9471, 0.4475, 0.5642], ["O", 0.5427, 0.7506, 0.4487], ["Ta", 0.099, 0.1726, 0.5855], ["O", 0.746, 0.76, 0.5211], ["O", 0.2286, 0.7151, 0.3144], ["O", 0.9485, 0.8345, 0.6776], ["O", 0.3981, 0.6288, 0.6299], ["Si", 0.1101, 0.1969, 0.4582], ["Ta", 0.2643, 0.0976, 0.6986], ["Si", 0.8372, 0.1243, 0.6436], ["O", 0.9253, 0.7466, 0.461], ["Si", 0.5822, 0.0622, 0.5867], ["Si", 0.0676, 0.6444, 0.3359], ["Si", 0.529, 0.1359, 0.2853], ["O", 0.6958, 0.7881, 0.8174], ["O", 0.7177, 0.7612, 0.2772], ["O", 0.9703, 0.5514, 0.2156], ["Ta", 0.8297, 0.6322, 0.6928], ["O", 0.601, 0.5557, 0.8792], ["Ta", 0.7513, 0.1551, 0.4402], ["Si", 0.8009, 0.383, 0.5331], ["O", 0.1994, 0.3684, 0.6068], ["O", 0.5191, 0.0045, 0.7368], ["O", 0.0194, 0.2674, 0.7605], ["Ta", 0.6414, 0.8521, 0.5076], ["Ta", 0.6173, 0.1799, 0.7046], ["O", 0.8157, 0.006, 0.6847], ["O", 0.0314, 0.5121, 0.7817], ["N", 0.6293, 0.5549, 0.4547], ["O", 0.4181, 0.3064, 0.8434], ["O", 0.6215, 0.3, 0.2933], ["O", 0.5304, 0.5931, 0.214], ["O", 0.5008, 0.9014, 0.6151], ["O", 0.9741, 0.8814, 0.3611], ["Si", 0.441, 0.0778, 0.3908], ["Ta", 0.468, 0.3607, 0.4436], ["O", 0.2944, 0.2088, 0.7567], ["O", 0.1479, 0.027, 0.5665], ["O", 0.5528, 0.0696, 0.4297], ["O", 0.9696, 0.001, 0.7544], ["N", 0.4493, 0.0237, 0.3309], ["O", 0.698, 0.5272, 0.342], ["O", 0.4267, 0.3632, 0.3149], ["Si", 0.5473, 0.6994, 0.259], ["O", 0.6488, 0.0128, 0.5394], ["Si", 0.4986, 0.2296, 0.5557], ["O", 0.5789, 0.2803, 0.7709], ["Ta", 0.2236, 0.9155, 0.5885], ["N", 0.3086, 0.8156, 0.7975], ["Si", 0.3995, 0.7466, 0.5944], ["O", 0.957, 0.1917, 0.3047], ["Si", 0.0192, 0.7094, 0.236], ["O", 0.2491, 0.9469, 0.6538], ["O", 0.7695, 0.4595, 0.8505], ["O", 0.4529, 0.5162, 0.3917], ["O", 0.0769, 0.0378, 0.4469], ["Si", 0.5053, 0.372, 0.6487], ["O", 0.8173, 0.3174, 0.4799], ["N", 0.9098, 0.0937, 0.5938], ["Ta", 0.0048, 0.3068, 0.3539], ["O", 0.4494, 0.6076, 0.3054], ["O", 0.4732, 0.0581, 0.235], ["O", 0.7079, 0.8995, 0.9003], ["Si", 0.2953, 0.4726, 0.6507], ["N", 0.4186, 0.0535, 0.5684], ["Si", 0.7157, 0.9333, 0.8418], ["O", 0.0099, 0.2347, 0.4243], ["Ta", 0.3608, 0.8592, 0.2719], ["N", 0.6827, 0.133, 0.6429], ["O", 0.1058, 0.223, 0.5161], ["N", 0.2348, 0.7259, 0.588], ["N", 0.9716, 0.5668, 0.6759], ["Si", 0.4769, 0.8808, 0.7779], ["Si", 0.5891, 0.6566, 0.417], ["Si", 0.8672, 0.9046, 0.7085], ["O", 0.1596, 0.1396, 0.6567], ["O", 0.927, 0.7669, 0.2063], ["O", 0.7105, 0.7514, 0.3789], ["Si", 0.3724, 0.467, 0.3367], ["N", 0.661, 0.2555, 0.5618], ["O", 0.0085, 0.7437, 0.5872], ["O", 0.7666, 0.9999, 0.4591], ["O", 0.1985, 0.4861, 0.6938], ["Ta", 0.8153, 0.7236, 0.3258], ["N", 0.471, 0.2178, 0.6774], ["O", 0.1296, 0.1727, 0.8283], ["O", 0.4023, 0.4225, 0.6719], ["O", 0.0534, 0.7721, 0.822], ["Ta", 0.599, 0.4197, 0.8104], ["Si", 0.2056, 0.8913, 0.7982], ["Si", 0.5685, 0.3694, 0.3361], ["O", 0.2795, 0.9908, 0.4106], ["O", 0.5391, 0.536, 0.778], ["O", 0.6704, 0.4959, 0.6561], ["N", 0.7283, 0.7434, 0.7204], ["Ta", 0.0068, 0.4012, 0.7173], ["N", 0.4861, 0.809, 0.2489], ["N", 0.9664, 0.6883, 0.2974], ["N", 0.8003, 0.5647, 0.7608], ["Ta", 0.0401, 0.6042, 0.6074], ["O", 0.7978, 0.3049, 0.7269], ["O", 0.1881, 0.9371, 0.7432], ["H", 0.2209, 0.8829, 0.1967], ["H", 0.6141, 0.6059, 0.1977], ["H", 0.0307, 0.5427, 0.1917], ["H", 0.9479, 0.8619, 0.212], ["H", 0.7101, 0.9673, 0.9236], ["H", 0.634, 0.6535, 0.8703], ["H", 0.2536, 0.709, 0.797], ["H", 0.5063, 0.5175, 0.8916]]}, "structure_after_r2scan": {"lattice_angstrom": [[10.97, 0.0, 0.0], [-5.485, 9.5, 0.0], [0.0, 0.0, 26.988]], "sites_fractional": [["W", 0.2092, 0.7318, 0.0505], ["S", 0.8753, 0.3986, 0.9926], ["S", 0.8749, 0.3976, 0.1088], ["W", 0.3756, 0.0652, 0.0508], ["S", 0.0419, 0.7316, 0.9925], ["S", 0.043, 0.7315, 0.1083], ["W", 0.2086, 0.2316, 0.0509], ["S", 0.8758, 0.898, 0.9932], ["S", 0.8758, 0.8991, 0.1091], ["W", 0.3752, 0.5648, 0.0514], ["S", 0.0421, 0.2315, 0.9927], ["S", 0.0422, 0.2319, 0.1091], ["W", 0.5417, 0.8978, 0.051], ["S", 0.2091, 0.5646, 0.9928], ["S", 0.208, 0.5651, 0.1092], ["W", 0.5419, 0.3984, 0.051], ["S", 0.2088, 0.0651, 0.9927], ["S", 0.209, 0.065, 0.1092], ["W", 0.7086, 0.7317, 0.0513], ["S", 0.3753, 0.3986, 0.9929], ["S", 0.375, 0.3977, 0.1093], ["W", 0.8759, 0.0653, 0.0511], ["S", 0.5412, 0.7302, 0.9932], ["S", 0.5419, 0.7322, 0.1094], ["W", 0.7083, 0.2323, 0.0509], ["S", 0.3759, 0.8987, 0.9925], ["S", 0.3754, 0.8983, 0.1089], ["W", 0.8754, 0.5649, 0.051], ["S", 0.5418, 0.2323, 0.9926], ["S", 0.5418, 0.2317, 0.1092], ["W", 0.0424, 0.8984, 0.0509], ["S", 0.709, 0.5654, 0.9931], ["S", 0.7086, 0.5646, 0.1094], ["W", 0.0418, 0.3981, 0.0508], ["S", 0.7088, 0.0659, 0.9936], ["S", 0.7085, 0.0652, 0.1091], ["O", 0.2607, 0.0194, 0.8313], ["O", 0.9481, 0.268, 0.6625], ["O", 0.5719, 0.9373, 0.8249], ["O", 0.9918, 0.4688, 0.3405], ["N", 0.1851, 0.804, 0.2271], ["O", 0.2024, 0.3968, 0.3484], ["O", 0.467, 0.7275, 0.5424], ["Si", 0.6032, 0.6905, 0.7662], ["Si", 0.9871, 0.1174, 0.7902], ["O", 0.4852, 0.7377, 0.757], ["O", 0.2701, 0.2897, 0.4429], ["O", 0.7916, 0.2104, 0.3801], ["O", 0.4531, 0.3218, 0.5909], ["O", 0.4627, 0.2559, 0.4996], ["Ta", 0.0597, 0.8684, 0.4178], ["O", 0.7769, 0.5136, 0.5249], ["Si", 0.2673, 0.1667, 0.8163], ["Si", 0.7725, 0.637, 0.4939], ["O", 0.0691, 0.7085, 0.3906], ["O", 0.8459, 0.0616, 0.8233], ["N", 0.5027, 0.2589, 0.3893], ["Ta", 0.913, 0.5646, 0.8098], ["O", 0.9379, 0.4319, 0.5651], ["O", 0.5409, 0.7448, 0.4502], ["Ta", 0.0872, 0.1592, 0.5861], ["O", 0.7406, 0.7511, 0.5234], ["O", 0.2208, 0.7065, 0.3157], ["O", 0.9386, 0.8223, 0.6766], ["O", 0.3899, 0.6169, 0.6294], ["Si", 0.1037, 0.1886, 0.4592], ["Ta", 0.2527, 0.0832, 0.6989], ["Si", 0.8272, 0.1114, 0.6441], ["O", 0.9179, 0.736, 0.463], ["Si", 0.5743, 0.0534, 0.5875], ["Si", 0.0593, 0.6368, 0.3373], ["Si", 0.512, 0.1263, 0.2847], ["O", 0.6854, 0.776, 0.8179], ["O", 0.7096, 0.7588, 0.2785], ["O", 0.9493, 0.5372, 0.2163], ["Ta", 0.8225, 0.621, 0.6925], ["O", 0.5855, 0.54, 0.8797], ["Ta", 0.7347, 0.1425, 0.4422], ["Si", 0.7907, 0.3722, 0.5349], ["O", 0.1905, 0.3555, 0.6071], ["O", 0.51, 0.9916, 0.7375], ["O", 0.0138, 0.255, 0.7596], ["Ta", 0.6379, 0.8456, 0.5092], ["Ta", 0.6067, 0.1675, 0.7057], ["O", 0.8063, 0.9935, 0.6851], ["O", 0.0214, 0.4984, 0.7814], ["N", 0.6257, 0.5464, 0.4558], ["O", 0.406, 0.2917, 0.8434], ["O", 0.6036, 0.2905, 0.2916], ["O", 0.52, 0.5815, 0.2177], ["O", 0.496, 0.8914, 0.615], ["O", 0.9664, 0.8738, 0.3617], ["Si", 0.4298, 0.0699, 0.3905], ["Ta", 0.4619, 0.3521, 0.4446], ["O", 0.2829, 0.1953, 0.7568], ["O", 0.1356, 0.0129, 0.5669], ["O", 0.5375, 0.056, 0.43], ["O", 0.9629, 0.9879, 0.7538], ["N", 0.4375, 0.0157, 0.3308], ["O", 0.6887, 0.5195, 0.3407], ["O", 0.4149, 0.358, 0.3163], ["Si", 0.5389, 0.6929, 0.261], ["O", 0.6385, 0.007, 0.5381], ["Si", 0.489, 0.2195, 0.5571], ["O", 0.5687, 0.2663, 0.7706], ["Ta", 0.2142, 0.9037, 0.5885], ["N", 0.2961, 0.7993, 0.7964], ["Si", 0.3931, 0.7369, 0.5944], ["O", 0.9538, 0.1844, 0.3072], ["Si", 0.0063, 0.6969, 0.2365], ["O", 0.2386, 0.9324, 0.6538], ["O", 0.7559, 0.4456, 0.8501], ["O", 0.4464, 0.5092, 0.3943], ["O", 0.0651, 0.028, 0.4481], ["Si", 0.4945, 0.359, 0.6498], ["O", 0.8031, 0.3068, 0.4812], ["N", 0.8967, 0.0775, 0.5937], ["Ta", 0.9965, 0.2994, 0.3563], ["O", 0.4452, 0.6069, 0.3091], ["O", 0.4581, 0.0453, 0.2351], ["O", 0.7079, 0.8988, 0.9003], ["Si", 0.2866, 0.4614, 0.6508], ["N", 0.4092, 0.0437, 0.5698], ["Si", 0.7056, 0.9222, 0.8414], ["O", 0.0092, 0.2313, 0.4248], ["Ta", 0.3488, 0.8466, 0.2716], ["N", 0.674, 0.1221, 0.6438], ["O", 0.0972, 0.2133, 0.5171], ["N", 0.2288, 0.7167, 0.588], ["N", 0.9636, 0.5553, 0.6761], ["Si", 0.4651, 0.8655, 0.7783], ["Si", 0.5849, 0.6484, 0.4188], ["Si", 0.8581, 0.8915, 0.7083], ["O", 0.1476, 0.1255, 0.657], ["O", 0.9131, 0.7552, 0.2079], ["O", 0.7059, 0.7417, 0.3803], ["Si", 0.3647, 0.4637, 0.3392], ["N", 0.6513, 0.2465, 0.5645], ["O", 0.9984, 0.7267, 0.5879], ["O", 0.7614, 0.9933, 0.4597], ["O", 0.1881, 0.4768, 0.6928], ["Ta", 0.8071, 0.7169, 0.3257], ["N", 0.4584, 0.2028, 0.6775], ["O", 0.1169, 0.1563, 0.8287], ["O", 0.3919, 0.4105, 0.6731], ["O", 0.0424, 0.7582, 0.8222], ["Ta", 0.5871, 0.4047, 0.811], ["Si", 0.1941, 0.8762, 0.7983], ["Si", 0.5574, 0.3622, 0.3359], ["O", 0.269, 0.9855, 0.4107], ["O", 0.5308, 0.5233, 0.7785], ["O", 0.66, 0.4801, 0.6576], ["N", 0.7196, 0.7313, 0.7208], ["Ta", 0.9969, 0.3876, 0.7176], ["N", 0.4777, 0.8015, 0.2486], ["N", 0.9602, 0.6816, 0.2985], ["N", 0.7932, 0.5535, 0.7604], ["Ta", 0.0335, 0.5902, 0.6076], ["O", 0.7889, 0.2919, 0.7266], ["O", 0.1772, 0.9223, 0.743], ["H", 0.2114, 0.8497, 0.1931], ["H", 0.6035, 0.5952, 0.2009], ["H", 0.0129, 0.5227, 0.196], ["H", 0.9466, 0.8545, 0.2073], ["H", 0.7252, 0.9763, 0.9219], ["H", 0.6246, 0.6392, 0.8714], ["H", 0.2378, 0.6933, 0.7911], ["H", 0.4879, 0.5033, 0.8884]]}, "definitions": "The barrier for holes is the channel's valence edge less the insulator's, and that for electrons is the insulator's conduction edge less the channel's. By our own rule, the glass's valence edge passes over one filled level for every 20 anions, which in oxides usually puts it 0.2 to 0.7 eV under the highest, and with nitrogen can put it further. Its conduction edge passes over up to as many empty levels that are spread over fewer than ten atoms.", "run_times": ["r²SCAN and HSE06 on the channel in our DFT code, 2 runs (3 to 12 atoms): 22 to 28 s each on 16 vCPUs (AMD EPYC, Intel Xeon).", "melt, quench and vibrations of the glass with PET-MAD, 6 runs (105 atoms): 845 to 952 s each on 4 vCPUs (Intel Xeon).", "r²SCAN relaxation of the glass in our DFT code, 6 runs (105 atoms): 141 to 367 s each on 16 vCPUs (AMD EPYC, Intel Xeon).", "levels of the glass in our DFT code, once with HSE06 and twice with dielectric-dependent PBE0, 6 runs (105 atoms): 187 to 433 s each on 16 vCPUs (AMD EPYC, Intel Xeon).", "melt and quench of the film with PET-MAD, 16 runs (132 atoms): 909 to 2,405 s each on 4 vCPUs (AMD EPYC, Intel Xeon).", "relaxation of the sheet on the film with PET-MAD and D3, 16 runs (168 atoms): 237 to 1,228 s each on 4 vCPUs (AMD EPYC, Intel Xeon).", "r²SCAN+rVV10 relaxation of the stack in our DFT code, 16 runs (168 atoms): 63 to 163 s each on 16 vCPUs (AMD EPYC, Intel Xeon)."]}